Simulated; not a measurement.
{"formula": "Hf3Mn8Ga", "space_group": "P3m1", "property": "relaxed structure and formation energy", "method": {"name": "r²SCAN", "program": "dft", "known_error": "On magnetic metals in our tests, it missed measured formation enthalpies by 0.08 eV per atom and volumes by 2% on average. Its competing phases and elements may have used any of our builds. Put on one zero, their energies agreed within 0.13 meV per atom in nine of ten, but about one magnetic run in fifty ended in another state."}, "notes": ["A learned potential took the relaxation's first steps, and DFT finished it. No distortion of lower symmetry was looked for, except any that an order of spins or orbitals brings, so the crystal may be unstable against one.", "The values with spin–orbit coupling rest on a further run, with no atom moved and the spins started along c. All the others leave it out.", "The hull is built from a list of measured and predicted phases of these elements, in the same method. Most of those were relaxed by a learned potential and then loosely by DFT, which in a few left the potential's cell as it was.", "In our tests the cohesive energies of 22 transition metals missed by 0.4 eV per atom on average, and a compound carries its elements' errors in proportion.", "The states at the Fermi level are averaged over about 0.1 eV.", "A label such as Hf1 counts that element's sites, in the structure's order.", "The formation energy is relative to hcp Hf, antiferromagnetic δ-Mn (lower in r²SCAN than its usual form) and α-Ga.", "Our list of phases has no other structure of this formula, so none was compared.", "A non-collinear magnetic order, of which none was calculated, may be lower.", "r²SCAN can give a metal moments that are too large, or that the real one lacks, and can choose the wrong order.", "r²SCAN's large moments on Mn made several metals' volumes over 5% too large in our tests."], "caution": "Some of these results are doubtful; see the notes after them.", "structure": {"cell": {"a": 5.107, "c": 8.118}, "sites": [["Hf", "1a", 0, 0, 0], ["Hf", "1a", 0, 0, 0.3651], ["Hf", "1b", "1/3", "2/3", 0.516], ["Mn", "1c", "2/3", "1/3", 0.4342], ["Mn", "1c", "2/3", "1/3", 0.9355], ["Mn", "3d", 0.4953, 0.5047, 0.1864], ["Mn", "3d", 0.8381, 0.1619, 0.688], ["Ga", "1b", "1/3", "2/3", 0.8793]], "relaxed_in": "r²SCAN", "before_relaxation": {"source": "a calculated one, made by putting other elements into a structure from the Materials Project or the Crystallography Open Database and relaxing it with the learned potential PET-OMat", "space_group": "P3m1", "cell": {"a": 4.836, "c": 8.023}, "sites": [["Hf", "1a", 0, 0, 0], ["Hf", "1a", 0, 0, 0.3763], ["Hf", "1b", "1/3", "2/3", 0.5161], ["Mn", "1c", "2/3", "1/3", 0.4376], ["Mn", "1c", "2/3", "1/3", 0.9394], ["Mn", "3d", 0.4933, 0.5067, 0.1893], ["Mn", "3d", 0.8385, 0.1615, 0.6959], ["Ga", "1b", "1/3", "2/3", 0.8819]]}}, "values": {"formation_energy_eV_per_atom": -0.14, "energy_above_hull_meV_per_atom": 60, "cohesive_energy_eV_per_atom": 4.12, "band_gap_eV": 0.0, "states_at_fermi_level_per_eV_per_atom": 0.62, "unenhanced_sommerfeld_coefficient_mJ_per_K2_per_mol_of_atoms": 1.45, "density_g_per_cm3": 9.46, "volume_Å3_per_atom": 15.28, "magnetic_order": "antiferromagnetic", "kind_of_order_is_decided_in_this_method": true, "net_moment_μB_per_formula_unit": 0.0, "formation_energy_with_spin_orbit_eV_per_atom": -0.142, "band_gap_with_spin_orbit_eV": 0.0, "states_at_fermi_level_with_spin_orbit_per_eV_per_atom": 0.62, "dimensions_of_bonding": 3, "is_polar": true, "nearest_neighbours_Å": {"Mn–Mn": 2.48, "Mn–Ga": 2.88, "Hf–Mn": 2.91}, "neighbours": {"Hf1": "12 Mn (3 at 2.91, 6 at 2.97 and 3 at 2.99 Å), 1 Hf at 2.96 Å and 3 Ga at 3.11 Å", "Hf2": "12 Mn (6 at 2.94, 3 at 2.99 and 3 at 3.00 Å) and 4 Hf (1 at 2.96 and 3 at 3.19 Å)", "Hf3": "12 Mn (6 at 2.91, 3 at 3.02 and 3 at 3.03 Å), 1 Ga at 2.95 Å and 3 Hf at 3.19 Å", "Mn1": "6 Mn (3 at 2.52 and 3 at 2.56 Å) and 6 Hf (3 at 3.00 and 3 at 3.02 Å) [icosahedron]", "Mn2": "6 Mn (3 at 2.52 and 3 at 2.54 Å), 3 Ga at 2.98 Å and 3 Hf at 2.99 Å [icosahedron]", "Mn3": "6 Mn at 2.48 to 2.63 Å, 1 Ga at 2.88 Å and 5 Hf (2 at 2.94, 2 at 2.97 and 1 at 3.03 Å) [icosahedron]", "Mn4": "6 Mn at 2.48 to 2.63 Å, 4 Hf (3 at 2.91 and 1 at 2.99 Å) and 2 Ga at 2.99 Å [icosahedron]", "Ga": "12 Mn (3 at 2.88, 3 at 2.98 and 6 at 2.99 Å) and 4 Hf (1 at 2.95 and 3 at 3.11 Å)"}, "lowest_mixture_of_other_formulas": [{"formula": "HfMn2", "space_group": "P6_3/mmc", "share_of_atoms": 0.7, "formation_energy_eV_per_atom": -0.192, "structure_is_from": "the Materials Project"}, {"formula": "Mn3Ga", "space_group": "I4/mmm", "share_of_atoms": 0.267, "formation_energy_eV_per_atom": -0.172, "structure_is_from": "the Materials Project"}, {"formula": "HfGa", "space_group": "I4_1/amd", "share_of_atoms": 0.033, "formation_energy_eV_per_atom": -0.604, "structure_is_by_analogy": true}], "energy_above_that_mixture_meV_per_atom": 60}, "notes_on_the_results": {"notes": ["The HfGa in the mixture lies 29 meV per atom below a measured form, which is in space group Pbcm (COD 1522450).", "In its magnetic order, a distortion strains the crystal by up to 1.5% and shifts atoms by up to 0.07 Å, which is averaged out in the structure that is given."]}, "run_times": {"relaxation_and_ground_state": ["The learned potential PET-OMat, first guess at the structure, which DFT may not use (12 atoms): 7 s on 4 vCPUs (AMD EPYC).", "r²SCAN single point, 21 runs (12 atoms): from 19 s (320 k-points, light settings) to 79 s (320 k-points, spin-polarised, light settings) on 4 vCPUs (AMD EPYC), summing to 14 min.", "r²SCAN single point, 52 runs (spin-polarised): from 18 s (12 atoms, 384 k-points, light settings) to 2.6 min (24 atoms, 160 k-points, light settings) on 16 vCPUs (AMD EPYC), summing to 39 min.", "r²SCAN relaxation, 17 runs (spin-polarised): from 22 s (12 atoms, 245 k-points, 4 steps) to 2.3 min (12 atoms, 288 k-points, 11 steps) on 16 vCPUs, summing to 19 min.", "r²SCAN single point, 2 runs (12 atoms, 288 k-points, spin-polarised, light settings): 1.7 to 1.8 min each on 4 vCPUs (AMD EPYC).", "r²SCAN single point (24 atoms, 160 k-points, spin-polarised, light settings): 14 min on 32 vCPUs (Intel Xeon).", "r²SCAN single point, with its SCF unconverged (24 atoms, 160 k-points, spin-polarised, light settings): 15 min on 16 vCPUs (AMD EPYC).", "r²SCAN single point with band energies (24 atoms, 240 k-points, bands at 192 k-points, spin-polarised): 3.9 min on 16 vCPUs (AMD EPYC).", "r²SCAN single point with density of states (24 atoms, 54 k-points, 432-point k-mesh for the density of states, spin-polarised): 79 s on 16 vCPUs (AMD EPYC).", "r²SCAN+SOC single point with density of states (24 atoms, 54 k-points, 432-point k-mesh for the density of states): 4.3 min on 16 vCPUs (AMD EPYC).", "Together these used 31 vCPU-hours."]}}